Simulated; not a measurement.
{"material": "amorphous Ta₀.₇Ca₀.₃O₂.₀₅ on 4H-SiC", "family": "amorphous insulators on GaN and silicon carbide", "design": {"channel": "4H-SiC", "host": "Ta", "guest": "Ca", "share": 0.3, "nitrogen": 0}, "what": "one periodic stack of amorphous Ta₀.₇Ca₀.₃O₂.₀₅ and 4H-SiC(0001), with two interfaces", "formula": "Ca9Ta22C120H24O76Si120", "method": "Quenched from the melt with the learned potential PET-MAD, and partly relaxed in r²SCAN with the channel's inner planes held. The barriers use this stack's line-up, HSE06 edges for the channel, and dielectric-dependent PBE0 edges for the vibrating glass. The channel is two mirrored halves, whose backs are capped with hydrogen and face each other across a gap.", "check_against_measurements": {"summary": "Barriers for holes were compared with 18 photoemission values from three groups, mostly of simple oxides on GaN. A change of insulator within one group's values was 0.63 eV off, against 1.03 eV for predicting no change, but among the metal oxides alone it was hardly better than predicting no change. Barriers for electrons failed the same check (1.6 eV off, no better than no change), and oxynitrides, the interface's own dipole and the other properties are unchecked.", "properties": {"barrier for holes": {"bar": "missed, with an error in a change of 0.63 eV, where 0.5 was allowed and predicting no change gives 1.03", "least_change_taken_as_resolved": "0.65 eV"}}, "failed": {"barrier for electrons": "an error in a change of 1.63 eV, against a bar of 0.50 and 1.60 for predicting no change"}}, "known_limit": "Against 12 measured cases on GaN and SiC, ten of this method's conduction edges were within about 0.8 eV, as often high as low. MgO's was about 3 eV too low, and that of an oxide of Al and Ti 1.5 eV too high. So a change in the barrier for electrons between insulators was no better than predicting none.", "caveats": ["By our own rule, a cell is partly crystallised if its cations' strongest Bragg peak is over half a perfect crystal's. Glassy ones have 0.15 to 0.4 of it, and some lie between.", "The hybrid's gaps of these glasses can miss those of real films by about 2 eV either way. Silica's is 9.9 eV against a measured 8.9 (Afanas'ev and Stesmans, 2000), and MgO's barriers on GaN are 2.3 eV for holes and 0.1 for electrons, against a measured 1.2 and 2.8 (Supardan and colleagues, 2019)."], "quench_ps": 13.8, "partly_crystallised": false, "strongest_bragg_peak_of_the_cations": 0.262, "barriers_ev": {"electrons": 0.507, "holes": 2.371}, "r2scan_gap_at_one_k_point_ev": 1.345, "largest_force_left_ev_angstrom": 0.056, "structure_from_learned_potential": {"lattice_angstrom": [[9.228, 5.328, 0.0], [-9.228, 5.328, 0.0], [0.0, 0.0, 46.271]], "sites_fractional": [["Si", 0.9998, 0.5012, 0.592], ["Si", 0.167, 0.8378, 0.5927], ["Si", 0.0031, 0.0036, 0.5923], ["Si", 0.1711, 0.3386, 0.5914], ["Si", 0.3371, 0.6761, 0.5937], ["Si", 0.3341, 0.1692, 0.5903], ["Si", 0.5015, 0.4991, 0.5942], ["Si", 0.668, 0.8351, 0.5935], ["Si", 0.5048, 0.0037, 0.5918], ["Si", 0.6691, 0.3355, 0.5946], ["Si", 0.8315, 0.6681, 0.5948], ["Si", 0.8361, 0.1714, 0.5912], ["C", 0.1673, 0.6703, 0.5796], ["C", 0.335, 0.0012, 0.5785], ["C", 0.1675, 0.1705, 0.578], ["C", 0.3367, 0.5063, 0.58], ["C", 0.5032, 0.8367, 0.5785], ["C", 0.5022, 0.3347, 0.5788], ["C", 0.6664, 0.6677, 0.5796], ["C", 0.8355, 0.003, 0.5795], ["C", 0.6698, 0.1703, 0.5788], ["C", 0.8339, 0.5024, 0.5795], ["C", 0.0, 0.8353, 0.5794], ["C", 0.003, 0.3363, 0.5781], ["Si", 0.1667, 0.6675, 0.5383], ["Si", 0.3335, 0.9998, 0.5378], ["Si", 0.1665, 0.1673, 0.5375], ["Si", 0.3345, 0.5017, 0.5385], ["Si", 0.5005, 0.8335, 0.538], ["Si", 0.5011, 0.3341, 0.5382], ["Si", 0.6664, 0.6665, 0.5387], ["Si", 0.8334, 0.0001, 0.5382], ["Si", 0.6671, 0.1675, 0.538], ["Si", 0.8329, 0.5005, 0.5386], ["Si", 0.9996, 0.8331, 0.5383], ["Si", 0.0003, 0.3338, 0.5376], ["C", 0.1667, 0.5, 0.5244], ["C", 0.3333, 0.8333, 0.5244], ["C", 0.1667, 1.0, 0.5244], ["C", 0.3333, 0.3333, 0.5244], ["C", 0.5, 0.6667, 0.5244], ["C", 0.5, 0.1667, 0.5244], ["C", 0.6667, 0.5, 0.5244], ["C", 0.8333, 0.8333, 0.5244], ["C", 0.6667, 1.0, 0.5244], ["C", 0.8333, 0.3333, 0.5244], ["C", 0.0, 0.6667, 0.5244], ["C", 0.0, 0.1667, 0.5244], ["Si", 0.1667, 0.5, 0.4834], ["Si", 0.3333, 0.8333, 0.4834], ["Si", 0.1667, 1.0, 0.4834], ["Si", 0.3333, 0.3333, 0.4834], ["Si", 0.5, 0.6667, 0.4834], ["Si", 0.5, 0.1667, 0.4834], ["Si", 0.6667, 0.5, 0.4834], ["Si", 0.8333, 0.8333, 0.4834], ["Si", 0.6667, 1.0, 0.4834], ["Si", 0.8333, 0.3333, 0.4834], ["Si", 0.0, 0.6667, 0.4834], ["Si", 0.0, 0.1667, 0.4834], ["C", 0.1667, 0.6667, 0.4698], ["C", 0.3333, 0.0, 0.4698], ["C", 0.1667, 0.1667, 0.4698], ["C", 0.3333, 0.5, 0.4698], ["C", 0.5, 0.8333, 0.4698], ["C", 0.5, 0.3333, 0.4698], ["C", 0.6667, 0.6667, 0.4698], ["C", 0.8333, 0.0, 0.4698], ["C", 0.6667, 0.1667, 0.4698], ["C", 0.8333, 0.5, 0.4698], ["C", 0.0, 0.8333, 0.4698], ["C", 0.0, 0.3333, 0.4698], ["Si", 0.1667, 0.6667, 0.429], ["Si", 0.3333, 0.0, 0.429], ["Si", 0.1667, 0.1667, 0.429], ["Si", 0.3333, 0.5, 0.429], ["Si", 0.5, 0.8333, 0.429], ["Si", 0.5, 0.3333, 0.429], ["Si", 0.6667, 0.6667, 0.429], ["Si", 0.8333, 0.0, 0.429], ["Si", 0.6667, 0.1667, 0.429], ["Si", 0.8333, 0.5, 0.429], ["Si", 0.0, 0.8333, 0.429], ["Si", 0.0, 0.3333, 0.429], ["C", 1.0, 0.5, 0.4155], ["C", 0.1667, 0.8333, 0.4155], ["C", 0.0, 0.0, 0.4155], ["C", 0.1667, 0.3333, 0.4155], ["C", 0.3333, 0.6667, 0.4155], ["C", 0.3333, 0.1667, 0.4155], ["C", 0.5, 0.5, 0.4155], ["C", 0.6667, 0.8333, 0.4155], ["C", 0.5, 1.0, 0.4155], ["C", 0.6667, 0.3333, 0.4155], ["C", 0.8333, 0.6667, 0.4155], ["C", 0.8333, 0.1667, 0.4155], ["Si", 1.0, 0.5, 0.3746], ["Si", 0.1667, 0.8333, 0.3746], ["Si", 0.0, 0.0, 0.3746], ["Si", 0.1667, 0.3333, 0.3746], ["Si", 0.3333, 0.6667, 0.3746], ["Si", 0.3333, 0.1667, 0.3746], ["Si", 0.5, 0.5, 0.3746], ["Si", 0.6667, 0.8333, 0.3746], ["Si", 0.5, 1.0, 0.3746], ["Si", 0.6667, 0.3333, 0.3746], ["Si", 0.8333, 0.6667, 0.3746], ["Si", 0.8333, 0.1667, 0.3746], ["C", 0.1667, 0.6667, 0.361], ["C", 0.3333, 0.0, 0.361], ["C", 0.1667, 0.1667, 0.361], ["C", 0.3333, 0.5, 0.361], ["C", 0.5, 0.8333, 0.361], ["C", 0.5, 0.3333, 0.361], ["C", 0.6667, 0.6667, 0.361], ["C", 0.8333, 0.0, 0.361], ["C", 0.6667, 0.1667, 0.361], ["C", 0.8333, 0.5, 0.361], ["C", 0.0, 0.8333, 0.361], ["C", 0.0, 0.3333, 0.361], ["H", 0.1667, 0.6667, 0.3378], ["H", 0.3333, 0.0, 0.3378], ["H", 0.1667, 0.1667, 0.3378], ["H", 0.3333, 0.5, 0.3378], ["H", 0.5, 0.8333, 0.3378], ["H", 0.5, 0.3333, 0.3378], ["H", 0.6667, 0.6667, 0.3378], ["H", 0.8333, 0.0, 0.3378], ["H", 0.6667, 0.1667, 0.3378], ["H", 0.8333, 0.5, 0.3378], ["H", 0.0, 0.8333, 0.3378], ["H", 0.0, 0.3333, 0.3378], ["Si", 0.9958, 0.4973, 0.9999], ["Si", 0.1631, 0.8358, 0.9977], ["Si", 0.9962, 0.0013, 0.0002], ["Si", 0.1586, 0.3299, 1.0], ["Si", 0.3311, 0.6676, 0.0074], ["Si", 0.3238, 0.1654, 0.9992], ["Si", 0.5024, 0.5041, 0.999], ["Si", 0.6639, 0.8305, 0.0007], ["Si", 0.5028, 0.0035, 0.999], ["Si", 0.6657, 0.3367, 0.0002], ["Si", 0.8296, 0.6708, 0.9989], ["Si", 0.8351, 0.1735, 0.0005], ["C", 0.1634, 0.6678, 0.0127], ["C", 0.3323, 0.0012, 0.0121], ["C", 0.1622, 0.1676, 0.0145], ["C", 0.3306, 0.4988, 0.0125], ["C", 0.4985, 0.8344, 0.0141], ["C", 0.4949, 0.3331, 0.0124], ["C", 0.6647, 0.6669, 0.0147], ["C", 0.829, 0.001, 0.0133], ["C", 0.6661, 0.1696, 0.0137], ["C", 0.8332, 0.5042, 0.0132], ["C", 0.9984, 0.8349, 0.0131], ["C", 0.9998, 0.3366, 0.0149], ["Si", 0.1653, 0.667, 0.0548], ["Si", 0.3331, 0.0008, 0.0535], ["Si", 0.1657, 0.1664, 0.0546], ["Si", 0.333, 0.4989, 0.0547], ["Si", 0.5004, 0.8342, 0.0552], ["Si", 0.4991, 0.3331, 0.0538], ["Si", 0.6671, 0.6666, 0.0546], ["Si", 0.8329, 0.0001, 0.0542], ["Si", 0.6665, 0.1675, 0.0543], ["Si", 0.8332, 0.5007, 0.0541], ["Si", 0.9998, 0.8339, 0.0538], ["Si", 0.9996, 0.3334, 0.0549], ["C", 0.1667, 0.5, 0.0679], ["C", 0.3333, 0.8333, 0.0679], ["C", 0.1667, 1.0, 0.0679], ["C", 0.3333, 0.3333, 0.0679], ["C", 0.5, 0.6667, 0.0679], ["C", 0.5, 0.1667, 0.0679], ["C", 0.6667, 0.5, 0.0679], ["C", 0.8333, 0.8333, 0.0679], ["C", 0.6667, 1.0, 0.0679], ["C", 0.8333, 0.3333, 0.0679], ["C", 0.0, 0.6667, 0.0679], ["C", 0.0, 0.1667, 0.0679], ["Si", 0.1667, 0.5, 0.1088], ["Si", 0.3333, 0.8333, 0.1088], ["Si", 0.1667, 1.0, 0.1088], ["Si", 0.3333, 0.3333, 0.1088], ["Si", 0.5, 0.6667, 0.1088], ["Si", 0.5, 0.1667, 0.1088], ["Si", 0.6667, 0.5, 0.1088], ["Si", 0.8333, 0.8333, 0.1088], ["Si", 0.6667, 1.0, 0.1088], ["Si", 0.8333, 0.3333, 0.1088], ["Si", 0.0, 0.6667, 0.1088], ["Si", 0.0, 0.1667, 0.1088], ["C", 0.1667, 0.6667, 0.1225], ["C", 0.3333, 0.0, 0.1225], ["C", 0.1667, 0.1667, 0.1225], ["C", 0.3333, 0.5, 0.1225], ["C", 0.5, 0.8333, 0.1225], ["C", 0.5, 0.3333, 0.1225], ["C", 0.6667, 0.6667, 0.1225], ["C", 0.8333, 0.0, 0.1225], ["C", 0.6667, 0.1667, 0.1225], ["C", 0.8333, 0.5, 0.1225], ["C", 0.0, 0.8333, 0.1225], ["C", 0.0, 0.3333, 0.1225], ["Si", 0.1667, 0.6667, 0.1633], ["Si", 0.3333, 0.0, 0.1633], ["Si", 0.1667, 0.1667, 0.1633], ["Si", 0.3333, 0.5, 0.1633], ["Si", 0.5, 0.8333, 0.1633], ["Si", 0.5, 0.3333, 0.1633], ["Si", 0.6667, 0.6667, 0.1633], ["Si", 0.8333, 0.0, 0.1633], ["Si", 0.6667, 0.1667, 0.1633], ["Si", 0.8333, 0.5, 0.1633], ["Si", 0.0, 0.8333, 0.1633], ["Si", 0.0, 0.3333, 0.1633], ["C", 1.0, 0.5, 0.1767], ["C", 0.1667, 0.8333, 0.1767], ["C", 0.0, 0.0, 0.1767], ["C", 0.1667, 0.3333, 0.1767], ["C", 0.3333, 0.6667, 0.1767], ["C", 0.3333, 0.1667, 0.1767], ["C", 0.5, 0.5, 0.1767], ["C", 0.6667, 0.8333, 0.1767], ["C", 0.5, 1.0, 0.1767], ["C", 0.6667, 0.3333, 0.1767], ["C", 0.8333, 0.6667, 0.1767], ["C", 0.8333, 0.1667, 0.1767], ["Si", 1.0, 0.5, 0.2177], ["Si", 0.1667, 0.8333, 0.2177], ["Si", 0.0, 0.0, 0.2177], ["Si", 0.1667, 0.3333, 0.2177], ["Si", 0.3333, 0.6667, 0.2177], ["Si", 0.3333, 0.1667, 0.2177], ["Si", 0.5, 0.5, 0.2177], ["Si", 0.6667, 0.8333, 0.2177], ["Si", 0.5, 1.0, 0.2177], ["Si", 0.6667, 0.3333, 0.2177], ["Si", 0.8333, 0.6667, 0.2177], ["Si", 0.8333, 0.1667, 0.2177], ["C", 0.1667, 0.6667, 0.2313], ["C", 0.3333, 0.0, 0.2313], ["C", 0.1667, 0.1667, 0.2313], ["C", 0.3333, 0.5, 0.2313], ["C", 0.5, 0.8333, 0.2313], ["C", 0.5, 0.3333, 0.2313], ["C", 0.6667, 0.6667, 0.2313], ["C", 0.8333, 0.0, 0.2313], ["C", 0.6667, 0.1667, 0.2313], ["C", 0.8333, 0.5, 0.2313], ["C", 0.0, 0.8333, 0.2313], ["C", 0.0, 0.3333, 0.2313], ["H", 0.1667, 0.6667, 0.2544], ["H", 0.3333, 0.0, 0.2544], ["H", 0.1667, 0.1667, 0.2544], ["H", 0.3333, 0.5, 0.2544], ["H", 0.5, 0.8333, 0.2544], ["H", 0.5, 0.3333, 0.2544], ["H", 0.6667, 0.6667, 0.2544], ["H", 0.8333, 0.0, 0.2544], ["H", 0.6667, 0.1667, 0.2544], ["H", 0.8333, 0.5, 0.2544], ["H", 0.0, 0.8333, 0.2544], ["H", 0.0, 0.3333, 0.2544], ["O", 0.6515, 0.8179, 0.9658], ["O", 0.9772, 0.1802, 0.9188], ["Ta", 0.2338, 0.9778, 0.8697], ["O", 0.1612, 0.3929, 0.7246], ["O", 0.3901, 0.5705, 0.6839], ["O", 0.285, 0.3181, 0.9148], ["Ta", 0.6484, 0.3414, 0.9244], ["O", 0.6491, 0.3277, 0.879], ["Ta", 0.14, 0.161, 0.9384], ["O", 0.6665, 0.3281, 0.6292], ["O", 0.7882, 0.8466, 0.8583], ["O", 0.7436, 0.0295, 0.8854], ["O", 0.9913, 0.1916, 0.6792], ["Ta", 0.0139, 0.3274, 0.6503], ["O", 0.0366, 0.8904, 0.6818], ["O", 0.9254, 0.6831, 0.8739], ["O", 0.1722, 0.8533, 0.6292], ["O", 0.1558, 0.4741, 0.9174], ["O", 0.4664, 0.0226, 0.8833], ["O", 0.7952, 0.8439, 0.9165], ["O", 0.1578, 0.8268, 0.9631], ["O", 0.5912, 0.2129, 0.8311], ["O", 0.6732, 0.3511, 0.9655], ["Ta", 0.6431, 0.1177, 0.8647], ["Ca", 0.4892, 0.3006, 0.6554], ["O", 0.2412, 0.1953, 0.6793], ["O", 0.6318, 0.0062, 0.8313], ["O", 0.8664, 0.2562, 0.8059], ["O", 0.5128, 0.5244, 0.9646], ["O", 0.7342, 0.8698, 0.6975], ["Ta", 0.8631, 0.4777, 0.867], ["O", 0.2079, 0.7201, 0.678], ["O", 0.2331, 0.7513, 0.7829], ["Ca", 0.3535, 0.9799, 0.9349], ["O", 0.5112, 0.6808, 0.7639], ["O", 0.5195, 0.9953, 0.9648], ["O", 0.0135, 0.038, 0.7267], ["O", 0.0232, 0.0118, 0.6279], ["O", 0.305, 0.6923, 0.7303], ["Ca", 0.7254, 0.0116, 0.6605], ["O", 0.0008, 0.4866, 0.6274], ["O", 0.1588, 0.3917, 0.8043], ["O", 0.5791, 0.4538, 0.7629], ["O", 0.3509, 0.1826, 0.8642], ["Ta", 0.2355, 0.5737, 0.6989], ["O", 0.2679, 0.0557, 0.7842], ["Ta", 0.4233, 0.254, 0.7733], ["O", 0.0895, 0.0297, 0.906], ["Ta", 0.0391, 0.3487, 0.8347], ["O", 0.6718, 0.8423, 0.6285], ["O", 0.6847, 0.538, 0.9174], ["O", 0.8517, 0.2886, 0.864], ["O", 0.4972, 0.4838, 0.629], ["O", 0.7062, 0.6959, 0.8099], ["Ca", 0.6243, 0.6632, 0.6588], ["O", 0.7347, 0.5185, 0.8411], ["O", 0.8167, 0.6815, 0.9642], ["O", 0.1669, 0.3423, 0.6278], ["O", 0.997, 0.4864, 0.9647], ["Ta", 0.9658, 0.3559, 0.9329], ["O", 0.4789, 0.647, 0.9139], ["O", 0.0347, 0.4546, 0.6807], ["O", 0.4656, 0.4679, 0.8686], ["O", 0.3058, 0.2484, 0.7403], ["O", 0.1943, 0.8562, 0.9003], ["Ta", 0.8742, 0.8306, 0.7092], ["O", 0.1448, 0.3173, 0.9648], ["Ta", 0.8596, 0.7413, 0.8397], ["O", 0.5081, 0.8984, 0.6824], ["O", 0.011, 0.5197, 0.8398], ["Ta", 0.6591, 0.6489, 0.7717], ["Ca", 0.5457, 0.861, 0.7308], ["O", 0.3394, 0.021, 0.6697], ["Ta", 0.917, 0.0153, 0.8813], ["O", 0.915, 0.4871, 0.9087], ["Ca", 0.9689, 0.6363, 0.6607], ["Ta", 0.3676, 0.8637, 0.6556], ["Ta", 0.6486, 0.6764, 0.9356], ["Ca", 0.7108, 0.0113, 0.9354], ["O", 0.8486, 0.1873, 0.6277], ["O", 0.0514, 0.9373, 0.8537], ["O", 0.4307, 0.3342, 0.8103], ["Ta", 0.5132, 0.3468, 0.8482], ["O", 0.2748, 0.8945, 0.8371], ["O", 0.3156, 0.1594, 0.6254], ["O", 0.5082, 0.0014, 0.6271], ["O", 0.0001, 0.015, 0.9651], ["O", 0.0025, 0.1635, 0.8544], ["Ca", 0.2593, 0.5594, 0.7705], ["Ta", 0.6725, 0.1297, 0.798], ["O", 0.8222, 0.7672, 0.7488], ["O", 0.2866, 0.1533, 0.9643], ["Ta", 0.1879, 0.87, 0.8008], ["O", 0.8294, 0.6703, 0.6296], ["O", 0.8542, 0.1964, 0.9661], ["Ta", 0.171, 0.0213, 0.6539], ["O", 0.6567, 0.0079, 0.7691], ["O", 0.5587, 0.1961, 0.7728], ["O", 0.342, 0.7061, 0.6285], ["O", 0.7514, 0.2348, 0.9213], ["Ca", 0.9798, 0.7309, 0.9254], ["O", 0.4635, 0.212, 0.9229], ["Ta", 0.1514, 0.2155, 0.7131], ["O", 0.7945, 0.6483, 0.693], ["O", 0.9867, 0.7744, 0.8068], ["O", 0.2011, 0.4499, 0.8623], ["Ta", 0.3173, 0.4813, 0.8951]]}, "structure_after_r2scan": {"lattice_angstrom": [[9.228, 5.328, 0.0], [-9.228, 5.328, 0.0], [0.0, 0.0, 46.271]], "sites_fractional": [["Si", 0.9997, 0.4987, 0.5915], ["Si", 0.167, 0.8355, 0.5921], ["Si", 0.003, 0.0013, 0.5921], ["Si", 0.1709, 0.3368, 0.591], ["Si", 0.3374, 0.6743, 0.5933], ["Si", 0.3337, 0.1671, 0.5902], ["Si", 0.5008, 0.4966, 0.5939], ["Si", 0.6677, 0.8331, 0.5932], ["Si", 0.504, 0.0019, 0.5912], ["Si", 0.6689, 0.3338, 0.5941], ["Si", 0.8325, 0.6665, 0.5941], ["Si", 0.835, 0.1688, 0.5911], ["C", 0.1672, 0.6682, 0.5795], ["C", 0.3346, 0.9998, 0.5783], ["C", 0.1674, 0.1689, 0.5781], ["C", 0.3365, 0.5047, 0.58], ["C", 0.5031, 0.8352, 0.5783], ["C", 0.5016, 0.3326, 0.5787], ["C", 0.6664, 0.6658, 0.5796], ["C", 0.8356, 0.0012, 0.5795], ["C", 0.6695, 0.1686, 0.5787], ["C", 0.8342, 0.5008, 0.5793], ["C", 0.0004, 0.8339, 0.5791], ["C", 0.0023, 0.3338, 0.578], ["Si", 0.1666, 0.6671, 0.5382], ["Si", 0.3335, 0.9996, 0.5377], ["Si", 0.1665, 0.1671, 0.5375], ["Si", 0.3344, 0.5014, 0.5384], ["Si", 0.5006, 0.8332, 0.5379], ["Si", 0.5009, 0.3336, 0.5381], ["Si", 0.6663, 0.6661, 0.5386], ["Si", 0.8335, 0.9998, 0.5382], ["Si", 0.6672, 0.1672, 0.5379], ["Si", 0.833, 0.5001, 0.5384], ["Si", 0.9997, 0.8329, 0.5382], ["Si", 0.0001, 0.3332, 0.5375], ["C", 0.1667, 0.5, 0.5244], ["C", 0.3333, 0.8333, 0.5244], ["C", 0.1667, 1.0, 0.5244], ["C", 0.3333, 0.3333, 0.5244], ["C", 0.5, 0.6667, 0.5244], ["C", 0.5, 0.1667, 0.5244], ["C", 0.6667, 0.5, 0.5244], ["C", 0.8333, 0.8333, 0.5244], ["C", 0.6667, 1.0, 0.5244], ["C", 0.8333, 0.3333, 0.5244], ["C", 0.0, 0.6667, 0.5244], ["C", 0.0, 0.1667, 0.5244], ["Si", 0.1667, 0.5, 0.4834], ["Si", 0.3333, 0.8333, 0.4834], ["Si", 0.1667, 1.0, 0.4834], ["Si", 0.3333, 0.3333, 0.4834], ["Si", 0.5, 0.6667, 0.4834], ["Si", 0.5, 0.1667, 0.4834], ["Si", 0.6667, 0.5, 0.4834], ["Si", 0.8333, 0.8333, 0.4834], ["Si", 0.6667, 1.0, 0.4834], ["Si", 0.8333, 0.3333, 0.4834], ["Si", 0.0, 0.6667, 0.4834], ["Si", 0.0, 0.1667, 0.4834], ["C", 0.1667, 0.6667, 0.4698], ["C", 0.3333, 0.0, 0.4698], ["C", 0.1667, 0.1667, 0.4698], ["C", 0.3333, 0.5, 0.4698], ["C", 0.5, 0.8333, 0.4698], ["C", 0.5, 0.3333, 0.4698], ["C", 0.6667, 0.6667, 0.4698], ["C", 0.8333, 0.0, 0.4698], ["C", 0.6667, 0.1667, 0.4698], ["C", 0.8333, 0.5, 0.4698], ["C", 0.0, 0.8333, 0.4698], ["C", 0.0, 0.3333, 0.4698], ["Si", 0.1667, 0.6667, 0.429], ["Si", 0.3333, 0.0, 0.429], ["Si", 0.1667, 0.1667, 0.429], ["Si", 0.3333, 0.5, 0.429], ["Si", 0.5, 0.8333, 0.429], ["Si", 0.5, 0.3333, 0.429], ["Si", 0.6667, 0.6667, 0.429], ["Si", 0.8333, 0.0, 0.429], ["Si", 0.6667, 0.1667, 0.429], ["Si", 0.8333, 0.5, 0.429], ["Si", 0.0, 0.8333, 0.429], ["Si", 0.0, 0.3333, 0.429], ["C", 1.0, 0.5, 0.4155], ["C", 0.1667, 0.8333, 0.4155], ["C", 0.0, 0.0, 0.4155], ["C", 0.1667, 0.3333, 0.4155], ["C", 0.3333, 0.6667, 0.4155], ["C", 0.3333, 0.1667, 0.4155], ["C", 0.5, 0.5, 0.4155], ["C", 0.6667, 0.8333, 0.4155], ["C", 0.5, 1.0, 0.4155], ["C", 0.6667, 0.3333, 0.4155], ["C", 0.8333, 0.6667, 0.4155], ["C", 0.8333, 0.1667, 0.4155], ["Si", 1.0, 0.5, 0.3746], ["Si", 0.1667, 0.8333, 0.3746], ["Si", 0.0, 0.0, 0.3746], ["Si", 0.1667, 0.3333, 0.3746], ["Si", 0.3333, 0.6667, 0.3746], ["Si", 0.3333, 0.1667, 0.3746], ["Si", 0.5, 0.5, 0.3746], ["Si", 0.6667, 0.8333, 0.3746], ["Si", 0.5, 1.0, 0.3746], ["Si", 0.6667, 0.3333, 0.3746], ["Si", 0.8333, 0.6667, 0.3746], ["Si", 0.8333, 0.1667, 0.3746], ["C", 0.1667, 0.6667, 0.361], ["C", 0.3333, 0.0, 0.361], ["C", 0.1667, 0.1667, 0.361], ["C", 0.3333, 0.5, 0.361], ["C", 0.5, 0.8333, 0.361], ["C", 0.5, 0.3333, 0.361], ["C", 0.6667, 0.6667, 0.361], ["C", 0.8333, 0.0, 0.361], ["C", 0.6667, 0.1667, 0.361], ["C", 0.8333, 0.5, 0.361], ["C", 0.0, 0.8333, 0.361], ["C", 0.0, 0.3333, 0.361], ["H", 0.1667, 0.6667, 0.3378], ["H", 0.3333, 0.0, 0.3378], ["H", 0.1667, 0.1667, 0.3378], ["H", 0.3333, 0.5, 0.3378], ["H", 0.5, 0.8333, 0.3378], ["H", 0.5, 0.3333, 0.3378], ["H", 0.6667, 0.6667, 0.3378], ["H", 0.8333, 0.0, 0.3378], ["H", 0.6667, 0.1667, 0.3378], ["H", 0.8333, 0.5, 0.3378], ["H", 0.0, 0.8333, 0.3378], ["H", 0.0, 0.3333, 0.3378], ["Si", 0.9962, 0.4946, 0.9997], ["Si", 0.1641, 0.8321, 0.9978], ["Si", 0.996, 0.9974, 0.9999], ["Si", 0.1588, 0.3266, 0.9996], ["Si", 0.3312, 0.665, 0.007], ["Si", 0.3246, 0.1626, 0.9992], ["Si", 0.5022, 0.5006, 0.999], ["Si", 0.6635, 0.8265, 0.0002], ["Si", 0.5037, 0.0003, 0.999], ["Si", 0.6653, 0.3329, 0.0002], ["Si", 0.8297, 0.6669, 0.999], ["Si", 0.8348, 0.1697, 0.0006], ["C", 0.1633, 0.6645, 0.0128], ["C", 0.3331, 0.9987, 0.0119], ["C", 0.1622, 0.1646, 0.0142], ["C", 0.3304, 0.496, 0.0121], ["C", 0.499, 0.8314, 0.0139], ["C", 0.4952, 0.3304, 0.0124], ["C", 0.6648, 0.6641, 0.0144], ["C", 0.8289, 0.9975, 0.013], ["C", 0.6665, 0.167, 0.0137], ["C", 0.833, 0.5008, 0.013], ["C", 0.9986, 0.8319, 0.0129], ["C", 0.0002, 0.3339, 0.0145], ["Si", 0.1654, 0.6664, 0.0548], ["Si", 0.3333, 0.0004, 0.0534], ["Si", 0.1654, 0.166, 0.0544], ["Si", 0.3328, 0.4986, 0.0547], ["Si", 0.5004, 0.8336, 0.0551], ["Si", 0.4992, 0.3326, 0.0537], ["Si", 0.667, 0.6662, 0.0545], ["Si", 0.8327, 0.9993, 0.054], ["Si", 0.6665, 0.167, 0.0542], ["Si", 0.8332, 0.5001, 0.054], ["Si", 0.9998, 0.8334, 0.0538], ["Si", 0.9997, 0.3331, 0.0547], ["C", 0.1667, 0.5, 0.0679], ["C", 0.3333, 0.8333, 0.0679], ["C", 0.1667, 1.0, 0.0679], ["C", 0.3333, 0.3333, 0.0679], ["C", 0.5, 0.6667, 0.0679], ["C", 0.5, 0.1667, 0.0679], ["C", 0.6667, 0.5, 0.0679], ["C", 0.8333, 0.8333, 0.0679], ["C", 0.6667, 1.0, 0.0679], ["C", 0.8333, 0.3333, 0.0679], ["C", 0.0, 0.6667, 0.0679], ["C", 0.0, 0.1667, 0.0679], ["Si", 0.1667, 0.5, 0.1088], ["Si", 0.3333, 0.8333, 0.1088], ["Si", 0.1667, 1.0, 0.1088], ["Si", 0.3333, 0.3333, 0.1088], ["Si", 0.5, 0.6667, 0.1088], ["Si", 0.5, 0.1667, 0.1088], ["Si", 0.6667, 0.5, 0.1088], ["Si", 0.8333, 0.8333, 0.1088], ["Si", 0.6667, 1.0, 0.1088], ["Si", 0.8333, 0.3333, 0.1088], ["Si", 0.0, 0.6667, 0.1088], ["Si", 0.0, 0.1667, 0.1088], ["C", 0.1667, 0.6667, 0.1225], ["C", 0.3333, 0.0, 0.1225], ["C", 0.1667, 0.1667, 0.1225], ["C", 0.3333, 0.5, 0.1225], ["C", 0.5, 0.8333, 0.1225], ["C", 0.5, 0.3333, 0.1225], ["C", 0.6667, 0.6667, 0.1225], ["C", 0.8333, 0.0, 0.1225], ["C", 0.6667, 0.1667, 0.1225], ["C", 0.8333, 0.5, 0.1225], ["C", 0.0, 0.8333, 0.1225], ["C", 0.0, 0.3333, 0.1225], ["Si", 0.1667, 0.6667, 0.1633], ["Si", 0.3333, 0.0, 0.1633], ["Si", 0.1667, 0.1667, 0.1633], ["Si", 0.3333, 0.5, 0.1633], ["Si", 0.5, 0.8333, 0.1633], ["Si", 0.5, 0.3333, 0.1633], ["Si", 0.6667, 0.6667, 0.1633], ["Si", 0.8333, 0.0, 0.1633], ["Si", 0.6667, 0.1667, 0.1633], ["Si", 0.8333, 0.5, 0.1633], ["Si", 0.0, 0.8333, 0.1633], ["Si", 0.0, 0.3333, 0.1633], ["C", 1.0, 0.5, 0.1767], ["C", 0.1667, 0.8333, 0.1767], ["C", 0.0, 0.0, 0.1767], ["C", 0.1667, 0.3333, 0.1767], ["C", 0.3333, 0.6667, 0.1767], ["C", 0.3333, 0.1667, 0.1767], ["C", 0.5, 0.5, 0.1767], ["C", 0.6667, 0.8333, 0.1767], ["C", 0.5, 1.0, 0.1767], ["C", 0.6667, 0.3333, 0.1767], ["C", 0.8333, 0.6667, 0.1767], ["C", 0.8333, 0.1667, 0.1767], ["Si", 1.0, 0.5, 0.2177], ["Si", 0.1667, 0.8333, 0.2177], ["Si", 0.0, 0.0, 0.2177], ["Si", 0.1667, 0.3333, 0.2177], ["Si", 0.3333, 0.6667, 0.2177], ["Si", 0.3333, 0.1667, 0.2177], ["Si", 0.5, 0.5, 0.2177], ["Si", 0.6667, 0.8333, 0.2177], ["Si", 0.5, 1.0, 0.2177], ["Si", 0.6667, 0.3333, 0.2177], ["Si", 0.8333, 0.6667, 0.2177], ["Si", 0.8333, 0.1667, 0.2177], ["C", 0.1667, 0.6667, 0.2313], ["C", 0.3333, 0.0, 0.2313], ["C", 0.1667, 0.1667, 0.2313], ["C", 0.3333, 0.5, 0.2313], ["C", 0.5, 0.8333, 0.2313], ["C", 0.5, 0.3333, 0.2313], ["C", 0.6667, 0.6667, 0.2313], ["C", 0.8333, 0.0, 0.2313], ["C", 0.6667, 0.1667, 0.2313], ["C", 0.8333, 0.5, 0.2313], ["C", 0.0, 0.8333, 0.2313], ["C", 0.0, 0.3333, 0.2313], ["H", 0.1667, 0.6667, 0.2544], ["H", 0.3333, 0.0, 0.2544], ["H", 0.1667, 0.1667, 0.2544], ["H", 0.3333, 0.5, 0.2544], ["H", 0.5, 0.8333, 0.2544], ["H", 0.5, 0.3333, 0.2544], ["H", 0.6667, 0.6667, 0.2544], ["H", 0.8333, 0.0, 0.2544], ["H", 0.6667, 0.1667, 0.2544], ["H", 0.8333, 0.5, 0.2544], ["H", 0.0, 0.8333, 0.2544], ["H", 0.0, 0.3333, 0.2544], ["O", 0.6523, 0.8091, 0.965], ["O", 0.9809, 0.1724, 0.9192], ["Ta", 0.2026, 0.9565, 0.8719], ["O", 0.1653, 0.3817, 0.724], ["O", 0.3975, 0.5762, 0.6846], ["O", 0.2857, 0.3049, 0.9141], ["Ta", 0.6445, 0.3231, 0.9245], ["O", 0.6445, 0.3048, 0.8792], ["Ta", 0.1399, 0.1508, 0.9382], ["O", 0.6674, 0.3272, 0.6287], ["O", 0.7693, 0.8188, 0.8567], ["O", 0.7433, 0.0106, 0.8856], ["O", 0.9933, 0.1866, 0.6789], ["Ta", 0.0146, 0.3242, 0.6496], ["O", 0.0374, 0.878, 0.6813], ["O", 0.9146, 0.6593, 0.8723], ["O", 0.1718, 0.8483, 0.6288], ["O", 0.1609, 0.4658, 0.9169], ["O", 0.4824, 0.9969, 0.8888], ["O", 0.798, 0.8299, 0.9154], ["O", 0.1603, 0.8194, 0.9632], ["O", 0.5795, 0.1834, 0.8314], ["O", 0.6711, 0.3414, 0.9654], ["Ta", 0.6366, 0.0923, 0.865], ["Ca", 0.4909, 0.2944, 0.6553], ["O", 0.2395, 0.1836, 0.6801], ["O", 0.6152, 0.9737, 0.8317], ["O", 0.8538, 0.2242, 0.8057], ["O", 0.5129, 0.5168, 0.9643], ["O", 0.7354, 0.8465, 0.6966], ["Ta", 0.8584, 0.4544, 0.8666], ["O", 0.2169, 0.7181, 0.6785], ["O", 0.2288, 0.7208, 0.787], ["Ca", 0.356, 0.9614, 0.9341], ["O", 0.5106, 0.6484, 0.7597], ["O", 0.5228, 0.9908, 0.9648], ["O", 0.0028, 0.0214, 0.726], ["O", 0.0234, 0.0065, 0.6278], ["O", 0.3001, 0.6808, 0.7319], ["Ca", 0.7437, 0.0042, 0.6614], ["O", 0.0018, 0.4817, 0.627], ["O", 0.1446, 0.3622, 0.8033], ["O", 0.5719, 0.4172, 0.7621], ["O", 0.3463, 0.1521, 0.8652], ["Ta", 0.2377, 0.5682, 0.6994], ["O", 0.2584, 0.02, 0.7843], ["Ta", 0.4116, 0.2184, 0.7734], ["O", 0.092, 0.021, 0.9039], ["Ta", 0.0312, 0.3216, 0.8346], ["O", 0.672, 0.8386, 0.6282], ["O", 0.6862, 0.5219, 0.9176], ["O", 0.8428, 0.2634, 0.8631], ["O", 0.4964, 0.4788, 0.6287], ["O", 0.6894, 0.6599, 0.8084], ["Ca", 0.636, 0.6577, 0.657], ["O", 0.7235, 0.4874, 0.8404], ["O", 0.8172, 0.6728, 0.964], ["O", 0.167, 0.3392, 0.6276], ["O", 0.9976, 0.4844, 0.964], ["Ta", 0.9706, 0.3443, 0.9336], ["O", 0.4848, 0.63, 0.9125], ["O", 0.0394, 0.4513, 0.6806], ["O", 0.4579, 0.4415, 0.8673], ["O", 0.2953, 0.2202, 0.7412], ["O", 0.1864, 0.8346, 0.9008], ["Ta", 0.8761, 0.8099, 0.7091], ["O", 0.143, 0.31, 0.964], ["Ta", 0.8395, 0.7098, 0.8387], ["O", 0.5225, 0.9028, 0.6821], ["O", 0.0046, 0.4941, 0.8393], ["Ta", 0.6538, 0.6135, 0.7697], ["Ca", 0.5446, 0.8389, 0.7296], ["O", 0.3418, 0.0141, 0.6691], ["Ta", 0.9039, 0.983, 0.8802], ["O", 0.921, 0.4708, 0.9073], ["Ca", 0.9756, 0.6335, 0.6595], ["Ta", 0.3782, 0.8619, 0.6557], ["Ta", 0.6511, 0.6629, 0.9358], ["Ca", 0.7111, 0.0024, 0.9354], ["O", 0.8486, 0.1822, 0.6279], ["O", 0.0269, 0.9128, 0.853], ["O", 0.42, 0.3007, 0.8103], ["Ta", 0.506, 0.3179, 0.848], ["O", 0.2546, 0.8748, 0.8402], ["O", 0.3153, 0.155, 0.6255], ["O", 0.5055, 0.9992, 0.6265], ["O", 0.9993, 0.0062, 0.9645], ["O", 0.9918, 0.1375, 0.8538], ["Ca", 0.2615, 0.5376, 0.7706], ["Ta", 0.6616, 0.0958, 0.7982], ["O", 0.8223, 0.7323, 0.748], ["O", 0.2872, 0.1499, 0.9642], ["Ta", 0.177, 0.8388, 0.803], ["O", 0.8328, 0.6683, 0.6289], ["O", 0.8555, 0.1889, 0.966], ["Ta", 0.1717, 0.0121, 0.6532], ["O", 0.6511, 0.9753, 0.7695], ["O", 0.5477, 0.1599, 0.7727], ["O", 0.3441, 0.7035, 0.6283], ["O", 0.7567, 0.2263, 0.9216], ["Ca", 0.9821, 0.6963, 0.9282], ["O", 0.4593, 0.1949, 0.9228], ["Ta", 0.1448, 0.1992, 0.7131], ["O", 0.7994, 0.631, 0.6915], ["O", 0.9735, 0.7446, 0.8074], ["O", 0.1955, 0.4238, 0.8616], ["Ta", 0.3171, 0.4665, 0.8942]]}, "definitions": "The barrier for holes is the channel's valence edge less the insulator's, and that for electrons is the insulator's conduction edge less the channel's. By our own rule, the glass's valence edge passes over one filled level for every 20 anions, which in oxides usually puts it 0.2 to 0.7 eV under the highest, and with nitrogen can put it further. Its conduction edge passes over up to as many empty levels that are spread over fewer than ten atoms.", "run_times": ["r²SCAN and HSE06 on the channel's crystal (8 atoms): 8 s on 16 vCPUs (Intel Xeon).", "melt, quench and vibrations of the glass with PET-MAD, 6 runs (104 atoms): 1,608 to 1,800 s each on 4 vCPUs (AMD EPYC).", "r²SCAN relaxation of the glass in the DFT code, 6 runs (104 atoms): 127 to 1,175 s each on 16 vCPUs (AMD EPYC, Intel Xeon).", "levels of the glass in the DFT code, once with HSE06 and twice with dielectric-dependent PBE0, 6 runs (104 atoms): 307 to 960 s each on 16 vCPUs (AMD EPYC, Intel Xeon).", "melt and quench of the insulator on the channel with PET-MAD, 10 runs (275 atoms): 1,009 to 2,356 s each on 16 vCPUs (AMD EPYC).", "r²SCAN relaxation of the stack in the DFT code, 10 runs (371 atoms): 223 to 1,055 s each on 16 vCPUs (AMD EPYC, Intel Xeon)."]}